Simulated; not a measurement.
{"formula": "RbK2GdV2O8", "space_group": "P-3m1", "property": "lattice thermal conductivity", "of": {"temperature_K": 300}, "method": {"name": "harmonic phonons by finite displacements in r²SCAN", "program": "Our DFT code for the forces and phonopy 4.13 for the interpolation, with our own scripts for the force constants and sums", "known_error": "In our tests of r²SCAN, 11 of 136 crystals with a measured structure had an imaginary mode, and in 7 crystals whose lowest mode was at 20i to 73i cm⁻¹, VASP's lay within 9 cm⁻¹ of it."}, "notes": ["The remaining notes are on the crystal's structure and ground state.", "In a wide-gap oxide of Ti, V, Nb, Ta, Mo or W, the gap in r²SCAN is typically 0 to 15% below the measured edge of absorption, by our tests.", "r²SCAN can choose the wrong magnetic order, or give one to a crystal that really has none."], "caution": "Some of these results are doubtful; see the notes after them.", "structure": {"cell": {"a": 5.979, "c": 7.655}, "sites": [["Rb", "1a", 0, 0, 0], ["K", "2d", "1/3", "2/3", 0.3111], ["Gd", "1b", 0, 0, 0.5], ["V", "2d", "1/3", "2/3", 0.7579], ["O", "2d", "1/3", "2/3", 0.9732], ["O", "6i", 0.1767, 0.8233, 0.6778]], "relaxed_in": "r²SCAN", "starting_structure": "a measured one from the Crystallography Open Database"}, "values": {"conductivity_W_per_m_K": null}, "ground_state": {"method": "r²SCAN", "program": "our DFT code", "energy_above_hull_meV_per_atom": 2, "magnetic_order": "ferromagnetic", "kind_of_order_is_decided_in_this_method": false}, "notes_on_the_results": {"notes": ["No conductivity was calculated, since the Boltzmann equation needs every phonon to be real.", "There are imaginary modes at 1 of the 4 wavevectors that were calculated. The lowest calculated mode is 36i cm⁻¹ at A. It has 54% of its kinetic energy on O and 38% on Rb. So the crystal would distort at 0 K, unless zero-point motion prevents it. Heat can make such a structure stable, which harmonic phonons can't show.", "The remaining notes are on the crystal's structure and ground state.", "The magnetic order is undecided, since the lowest states are too close to rank with confidence.", "The gap depends on the order: in r²SCAN and on the same k-points, another state, with opposed spins and no net moment, has a gap that is 0.05 eV wider."]}, "run_times": {"this_property": ["Our DFT code, r²SCAN single point (14 atoms, 4×4×4 k-mesh, spin-polarised): 20 s on 4 vCPUs (AMD EPYC).", "Our DFT code, r²SCAN single point, 48 runs (spin-polarised): from 13 s (14 atoms, 4×4×4 k-mesh) to 63 s (28 atoms, 32 k-points) on 16 vCPUs (AMD EPYC), summing to 23 min.", "Our DFT code, PBEsol+U single point, 2 runs (14 atoms, spin-polarised): 9 s (36 k-points) and 21 s (240 k-points) on 4 vCPUs (AMD EPYC).", "Our DFT code, PBEsol+U relaxation (14 atoms, 36 k-points, spin-polarised, 7 steps): 23 s on 4 vCPUs (AMD EPYC).", "Our DFT code, PBEsol+U single point with band energies (14 atoms, 240 k-points, bands at 38 k-points, spin-polarised): 13 s on 16 vCPUs (AMD EPYC).", "Our DFT code, PBEsol+U single point with band energies (14 atoms, 240 k-points, bands at 13 k-points, spin-polarised): 23 s on 4 vCPUs (AMD EPYC).", "Our DFT code, PBEsol+U DFPT permittivity and Born charges with their ground state (14 atoms, 36 k-points, further k-points of its own for the field's response, spin-polarised): 24 s on 16 vCPUs (Intel Xeon).", "phonopy, phonon spectrum and thermal properties from given force constants (14 atoms): 6 s on 4 vCPUs (AMD EPYC).", "phonopy, phonon density of states from given force constants (14 atoms): 3 s on 4 vCPUs (AMD EPYC).", "Together these used 6.5 vCPU-hours."]}}